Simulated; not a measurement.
{"formula": "C16H11Cl2NOS", "space_group": "P-1", "property": "band gap", "method": {"name": "HSE06, without phonons or spin–orbit coupling, but for the values that name the coupling", "program": "dft", "known_error": ""}, "notes": ["HSE06's band edges were sought on its k-mesh, at points where the ground state's bands lie at or near their edges, and where its own levels pointed to a narrower gap. So a place that symmetry doesn't fix is usually taken from those bands, and is only rough.", "Coordinates of k are in the reciprocal axes of the conventional cell."], "values": {"band_gap_eV": 3.68, "gap_type": "indirect, but nearly direct", "valence_top_at": "zone-boundary point k = (0.5, 0.5, 0)", "conduction_bottom_at": "zone-boundary point k = (0.5, 0, 0)", "least_direct_gap_eV": 3.7, "least_direct_gap_at": "near k = (0.18, 0.39, 0.07)", "band_gap_with_spin_orbit_eV": 3.68}, "structure": {"cell": {"a": 7.854, "b": 9.338, "c": 9.854, "alpha": 89.89, "beta": 76.86, "gamma": 83.05}, "sites": [["C", "2i", -0.0026, 0.1359, 0.1326], ["C", "2i", 0.0032, 1.0007, 0.8126], ["C", "2i", 0.1541, 0.7922, 0.9002], ["C", "2i", 0.1551, 0.0685, 0.7902], ["C", "2i", 0.2, 0.5888, 0.0619], ["C", "2i", 0.2564, 0.4335, 0.6021], ["C", "2i", 0.2825, 0.311, 0.5166], ["C", "2i", 0.307, 0.9968, 0.8205], ["C", "2i", 0.3083, 0.8581, 0.8733], ["C", "2i", 0.3143, 0.5986, 0.2776], ["C", "2i", 0.3322, 0.6439, 0.1279], ["C", "2i", 0.3889, 0.4593, 0.6676], ["C", "2i", 0.4346, 0.2141, 0.4987], ["C", "2i", 0.4384, 0.7585, 0.4303], ["C", "2i", 0.4553, 0.6348, 0.3467], ["C", "2i", 0.4698, 0.708, 0.0597], ["H", "2i", 0.0434, 0.6027, 0.9299], ["H", "2i", 0.1162, 0.9453, 0.2113], ["H", "2i", 0.1161, 0.1884, 0.1135], ["H", "2i", 0.1561, 0.176, 0.7487], ["H", "2i", 0.1359, 0.5074, 0.616], ["H", "2i", 0.1847, 0.6452, 0.3383], ["H", "2i", 0.3123, 0.4819, 0.278], ["H", "2i", 0.3731, 0.5564, 0.7317], ["H", "2i", 0.4281, 0.0462, 0.8014], ["H", "2i", 0.4526, 0.1181, 0.4335], ["H", "2i", 0.426, 0.2767, 0.8876], ["O", "2i", 0.1409, 0.4762, 0.1071], ["N", "2i", 0.1432, 0.653, 0.9537], ["S", "2i", 0.4861, 0.2328, 0.1114], ["Cl", "2i", 0.1209, 0.2738, 0.4324], ["Cl", "2i", 0.2546, 0.8866, 0.4481]], "relaxed_in": "r²SCAN+rVV10", "starting_structure": "a measured one from the Crystallography Open Database"}, "ground_state": {"method": "r²SCAN+rVV10", "program": "dft", "energy_above_hull_meV_per_atom": 261, "band_gap_eV": 2.84, "magnetic_order": "none"}, "notes_on_the_results": {"notes": ["Spin–orbit coupling doesn't change the gap in r²SCAN on this structure, and so is taken not to change HSE06's.", "The remaining notes are on the crystal's structure and ground state.", "Its volume ends 6% smaller than in the measured structure from which it began. The calculation leaves out thermal and zero-point expansion."]}, "run_times": {"this_property": ["HSE06 single point with band energies (64 atoms, 18 k-points, bands at 8 k-points): 64 s on 32 vCPUs (Intel Xeon).", "r²SCAN single point, 2 runs (64 atoms): 12 s (18 k-points) and 18 s (60 k-points) on 16 vCPUs.", "r²SCAN single point with band energies, 2 runs (64 atoms, 18 k-points): 23 s (bands at 95 k-points) and 85 s (bands at 83 k-points) on 16 vCPUs.", "r²SCAN+SOC single point with band energies (64 atoms, 18 k-points, with a search for the band edges over many further k-points): 50 s on 16 vCPUs (Intel Xeon).", "Together these used 84 vCPU-minutes.", "Of these, the runs added for a study of the band edges with spin–orbit coupling (methods run: r²SCAN, r²SCAN+SOC) used 50 vCPU-minutes.", "A calculation may also rest on runs that weren't added for it."]}}